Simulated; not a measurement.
{"formula": "Na2CuP", "space_group": "Cmcm", "property": "orbital make-up of the electronic states", "method": {"name": "r²SCAN, with Löwdin's projections of the states", "program": "our DFT code", "known_error": "In our tests on 61 crystals, our DFT code and VASP agreed within 0.05 eV on a centre and 1 point on a share nine times in ten, but another choice of orbitals often changes a share by 10 to 60% of itself, and typically moves a centre by 0.1 eV, or by 0.3 for an early metal's d and 0.7 for a metal's p."}, "notes": ["Our DFT code projects the states on free atoms' orbitals, made orthogonal by Löwdin's method, and our own script averages over energy, so counts and shares are approximate.", "A shell's centre is the mean energy of the middle 80% of its filled states, over all its element's atoms, and its marks are the means around their 10% and 90% points. Its count includes its share of the bonds, so a formally empty shell has one too.", "Energies are from the valence-band top, and states are counted down to −12 eV, or −17 for P 3p. A shell may have gaps between its marks, so its centre is a mean and needn't be a level. Weight in a distant band can pull a mark far out, and the centre too.", "The shares of the highest filled and the lowest empty state are means over any states that are degenerate with them. Those within 0.3 eV can differ, since a flatter band nearby can outweigh that state."], "caution": "Some of these results are doubtful; see the notes after them.", "values": {"filled_shells": {"Cu 3d": {"electrons_per_atom": 9.8, "centre_eV": -2.55, "lower_mark_eV": -3.6, "upper_mark_eV": -1.4}, "P 3p": {"electrons_per_atom": 4.6, "centre_eV": -2.13, "lower_mark_eV": -4.1, "upper_mark_eV": -0.6}}, "shares_within_0.3_eV_of_the_valence_band_top_percent": {"P 3p": 53, "Cu 3d": 36, "the rest": 11}, "shares_within_0.3_eV_of_the_conduction_band_bottom_percent": {"P 3p": 7, "Cu 3d": 1, "the rest": 92}, "shares_of_the_highest_filled_state_percent": {"P 3p": 76, "Cu 3d": 20, "the rest": 4}, "shares_of_the_lowest_empty_state_percent": {"P 3p": 4, "the rest": 96}}, "structure": {"cell": {"a": 8.632, "b": 6.928, "c": 5.186}, "sites": [["Na", "8g", 0.1728, 0.3573, 0.25], ["Cu", "4a", 0, 0, 0], ["P", "4c", 0, 0.7398, 0.25]], "relaxed_in": "r²SCAN", "starting_structure": "a measured one from the Crystallography Open Database"}, "ground_state": {"method": "r²SCAN", "program": "our DFT code", "energy_above_hull_meV_per_atom": 0, "magnetic_order": "none"}, "notes_on_the_results": {"notes": ["The rest of the states lies in shells that aren't named, such as most elements' outer s, or in no orbital, as between the atoms. At the conduction-band bottom it is so large that the named shells are a poor description. Most metals' empty p shells aren't projected on, so their neighbours' counts and shares take in part of that weight.", "The remaining notes are on the crystal's structure and ground state.", "At its size, the gap in r²SCAN is typically 20 to 40% too narrow, by our tests, and can be under half the real one."]}, "run_times": {"this_property": ["Our DFT code, r²SCAN single point with density of states (8 atoms, 6×6×6 k-mesh, 1,100-point k-mesh for the density of states): 11 s on 16 vCPUs (AMD EPYC)."]}}